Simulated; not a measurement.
{"material": "amorphous SiO₂/largely crystalline HfO₂ with an oxide layer of 50% Ga and 50% Li", "family": "dipole layers between amorphous silica and largely crystalline hafnia", "design": {"dopant": "Li", "codopant": "Ga", "share": 50}, "added_cations_1e14_per_cm2": {"Ga": 3.63, "Li": 3.63}, "method": "Learned potentials made this structure. NEP89 quenched the two films, and PET-MAD relaxed them, and then, with every mass set to 25 u, melted the middle of the stack at 5000 K, held it at 3200 K for 4.5 ps, cooled it to 1400 K in 9 ps and then to 100 K, and relaxed it. r²SCAN at 500 eV (PAW, Γ point, dipole correction) then relaxed it for up to 12 steps, towards 0.12 eV/Å. Atoms tagged 0 stayed where the potentials put them, and those tagged 2 moved as one body. The undoped stacks' and crystalline oxides' values were calculated beforehand in the DFT code, with the same PAW files. A threshold shift is the vacuum step of a blank, which is the same stack with a layer of HfO₂, less this stack's.", "check_against_measurements": "This method missed its check: for six elements, differences between mean shifts were 0.32 V off, where 0.25 was allowed and predicting no change gives 0.44. That supports a large change's direction, and not its size. The other quantities are unchecked. No measured shift was compared for Ga. No measured shift was compared for Li.", "limits": "There is no silicon channel, gate metal or fixed charge, and the layer was put at the interface by hand. The potentials have no explicit long-range electrostatics. PET-MAD's energies favour large dipoles more than r²SCAN's do, so it probably exaggerates differences between layers. The slab's free faces can set its gap. The melt's height is fixed by an assumed volume for each oxide, which the added thickness mostly repeats.", "note": "This is one small glass. Its step scatters from glass to glass by 0.6 to 1.2 V, depending on the layer, so only the mean of many is a prediction. A state's shares are as the DFT code divides it among the atoms, and another division would give other shares.", "zero_of_the_shifts": "The blank only adds HfO₂ to HfO₂, which should shift nothing, yet its vacuum step lies 0.26 ± 0.05 V from that of the stack with no layer, for an unknown cause. So the zero of these shifts is unsure by about that much, and those from the blank were mostly more negative than the measured ones.", "threshold_shift_of_all_cells_V": {"mean": -0.603, "standard_error": 0.082, "cells": 127, "mean_from_the_stack_with_no_layer": -0.336}, "r2SCAN": {"vacuum_step_hafnia_less_silica_eV": -1.718, "slab_gap_eV": 3.828, "highest_filled_state_shares": {"Si": 0.03, "O": 0.92, "Hf": 0.0, "Ga": 0.04, "Li": 0.01}, "lowest_empty_state_shares": {"Si": 0.0, "O": 0.39, "Hf": 0.61, "Ga": 0.0, "Li": 0.0}, "threshold_shift_V": 0.239, "largest_force_left_eV_per_angstrom": 0.241, "dopants": {"Ga": {"effective_coordination_number": 4.22, "oxygen_bond_angstrom": 1.861, "share_of_its_oxygens_on_Si": 0.76, "share_of_its_oxygens_on_Hf": 0.35}, "Li": {"effective_coordination_number": 2.52, "oxygen_bond_angstrom": 1.978, "share_of_its_oxygens_on_Si": 0.73, "share_of_its_oxygens_on_Hf": 0.45}}, "Si_O_Si_bridges": 40, "oxygens_on_one_Si": 16, "O_O_bonds": 0}, "structure_from_the_learned_potentials": {"cell_angstrom": [10.5, 10.5, 28.0], "elements": "Si O Si O O O O O O Si O O Si O O O Si O O O Si O O O Si O O O O O Si O Si Si Si Si Si Si O O O O O Si Si O O O Si O O Si O Si Si O O Si O Si O O O O Si O O O O O Si O O Hf O O O O O O O O Hf Hf O Hf O O Hf O O O O O O O O O Hf Hf Hf Hf Hf Hf Hf O Hf O O O O O Hf Hf Hf Hf O O O Hf O O O Hf O O O Hf O O O O O Hf Hf O O O O Hf O Hf O O Ga Li O O O Li Ga Li O O O Ga Ga O O Li", "tags": "0010100110000100011111110000010100001110001101101101011001100100011011102112212211121121212121122212121112211112112122112222112222121221121212211111111111111111", "positions_angstrom": [[4.132, 8.754, 5.987], [2.688, 8.373, 5.286], [9.423, 10.317, 12.716], [7.721, 10.191, 6.349], [9.23, 9.012, 11.77], [3.812, 10.216, 6.595], [1.936, 1.716, 6.106], [2.244, 1.284, 10.983], [4.273, 10.28, 10.115], [5.612, 3.394, 6.699], [0.353, 2.418, 8.196], [10.269, 0.332, 6.702], [8.254, 7.881, 8.523], [9.468, 2.813, 10.417], [8.756, 3.938, 7.958], [3.432, 5.638, 8.406], [9.342, 2.672, 8.789], [5.629, 3.411, 13.227], [2.598, 9.005, 11.715], [6.979, 2.718, 10.556], [4.254, 6.434, 14.9], [5.32, 4.686, 10.934], [8.194, 3.346, 12.895], [1.448, 6.249, 10.043], [0.407, 1.832, 6.657], [3.043, 1.366, 8.375], [9.001, 9.326, 8.506], [4.945, 4.82, 6.276], [0.233, 7.231, 5.607], [1.675, 6.554, 12.776], [9.237, 6.753, 6.046], [3.652, 7.764, 9.751], [8.638, 3.799, 6.331], [2.546, 6.866, 9.03], [3.883, 5.871, 6.851], [1.753, 7.31, 6.133], [0.865, 5.944, 11.535], [6.98, 3.313, 14.11], [4.426, 2.39, 10.312], [9.83, 2.774, 5.83], [2.514, 5.866, 5.955], [5.71, 3.415, 8.304], [3.381, 0.088, 13.902], [3.281, 9.398, 15.027], [7.04, 8.724, 6.129], [7.889, 1.557, 18.961], [0.672, 4.39, 12.021], [8.46, 1.379, 8.311], [5.616, 3.376, 9.952], [8.459, 0.94, 12.0], [4.424, 7.41, 6.875], [8.649, 7.54, 11.478], [5.634, 8.903, 5.325], [4.747, 4.561, 12.486], [8.256, 2.449, 11.498], [9.16, 6.843, 7.668], [8.917, 5.226, 5.618], [3.47, 1.162, 9.925], [7.949, 7.458, 10.02], [3.354, 1.25, 6.807], [6.888, 8.104, 7.651], [9.809, 6.432, 11.502], [7.098, 3.296, 6.034], [4.581, 2.198, 6.295], [8.854, 0.055, 7.461], [1.68, 9.17, 15.39], [5.283, 8.535, 11.74], [1.863, 7.658, 7.752], [7.656, 6.935, 12.588], [5.034, 6.001, 13.42], [3.964, 8.861, 10.89], [8.114, 7.74, 5.383], [9.123, 1.568, 22.66], [6.783, 1.719, 17.05], [10.444, 8.583, 19.034], [6.314, 1.565, 22.71], [9.124, 5.07, 22.658], [7.918, 8.585, 19.091], [1.384, 3.316, 20.899], [3.879, 8.566, 22.661], [5.187, 8.501, 18.264], [2.821, 5.05, 18.975], [1.286, 8.464, 17.522], [10.418, 10.315, 22.287], [0.532, 1.536, 15.726], [4.164, 3.382, 18.507], [3.874, 1.573, 22.656], [5.589, 3.408, 16.983], [7.751, 1.567, 21.188], [3.774, 7.924, 14.508], [3.915, 6.816, 20.702], [2.717, 6.956, 17.084], [9.13, 8.568, 22.661], [6.394, 8.616, 14.619], [0.721, 4.606, 15.065], [3.871, 5.07, 22.662], [6.313, 5.066, 22.712], [3.909, 3.323, 20.701], [6.837, 5.04, 16.998], [5.168, 6.817, 22.287], [6.423, 8.535, 16.551], [2.503, 5.068, 21.185], [9.282, 3.159, 18.653], [9.127, 6.989, 18.582], [4.072, 6.79, 18.591], [6.634, 3.317, 20.898], [10.421, 6.817, 22.283], [0.409, 3.738, 17.701], [7.424, 10.258, 17.027], [5.181, 1.325, 18.244], [10.376, 1.379, 18.647], [9.16, 3.316, 20.704], [1.682, 5.13, 16.756], [1.46, 1.838, 17.471], [7.751, 5.067, 21.187], [3.935, 10.24, 18.46], [9.163, 10.315, 20.703], [1.064, 5.067, 22.709], [10.085, 9.563, 16.858], [9.091, 10.183, 18.523], [1.064, 1.566, 22.714], [6.32, 8.568, 22.713], [6.637, 10.316, 20.895], [5.163, 3.317, 22.285], [3.112, 5.339, 15.116], [8.26, 5.069, 18.894], [6.639, 6.818, 20.901], [5.171, 10.315, 22.285], [1.387, 10.317, 20.899], [3.914, 10.314, 20.704], [2.153, 10.404, 17.551], [9.164, 6.818, 20.701], [2.83, 3.321, 16.997], [2.506, 8.568, 21.187], [2.5, 1.567, 21.188], [2.841, 1.723, 19.097], [5.41, 5.26, 18.573], [1.39, 6.819, 20.893], [0.22, 6.558, 17.401], [10.414, 3.316, 22.287], [9.084, 10.018, 14.256], [7.756, 8.567, 21.188], [1.071, 8.565, 22.71], [2.738, 8.499, 19.096], [2.178, 0.085, 12.416], [5.287, 0.739, 14.159], [3.237, 4.133, 12.624], [5.326, 6.481, 16.146], [8.176, 3.258, 16.995], [1.078, 2.806, 11.181], [6.086, 7.703, 13.088], [8.936, 5.268, 12.946], [0.45, 0.376, 12.868], [6.809, 1.909, 14.938], [7.715, 6.97, 17.045], [0.098, 10.329, 15.23], [1.851, 4.891, 13.609], [4.358, 9.798, 16.235], [7.269, 4.622, 14.996], [10.086, 3.188, 15.442]]}, "structure_after_r2SCAN": {"cell_angstrom": [10.5, 10.5, 28.0], "elements": "Si O Si O O O O O O Si O O Si O O O Si O O O Si O O O Si O O O O O Si O Si Si Si Si Si Si O O O O O Si Si O O O Si O O Si O Si Si O O Si O Si O O O O Si O O O O O Si O O Hf O O O O O O O O Hf Hf O Hf O O Hf O O O O O O O O O Hf Hf Hf Hf Hf Hf Hf O Hf O O O O O Hf Hf Hf Hf O O O Hf O O O Hf O O O Hf O O O O O Hf Hf O O O O Hf O Hf O O Ga Li O O O Li Ga Li O O O Ga Ga O O Li", "tags": "0010100110000100011111110000010100001110001101101101011001100100011011102112212211121121212121122212121112211112112122112222112222121221121212211111111111111111", "positions_angstrom": [[4.132, 8.754, 5.987], [2.688, 8.373, 5.286], [9.356, 10.224, 12.522], [7.721, 10.191, 6.349], [9.276, 8.898, 11.608], [3.812, 10.216, 6.595], [1.936, 1.716, 6.106], [2.227, 1.304, 10.92], [4.277, 10.294, 10.068], [5.612, 3.394, 6.699], [0.353, 2.418, 8.196], [10.269, 0.332, 6.702], [8.254, 7.881, 8.523], [9.513, 2.816, 10.395], [8.756, 3.938, 7.958], [3.432, 5.638, 8.406], [9.342, 2.672, 8.789], [5.674, 3.433, 13.023], [2.541, 9.001, 11.584], [7.02, 2.769, 10.514], [4.135, 6.434, 14.728], [5.333, 4.745, 10.814], [8.276, 3.2, 12.88], [1.389, 6.304, 9.996], [0.407, 1.832, 6.657], [3.043, 1.366, 8.375], [9.001, 9.326, 8.506], [4.945, 4.82, 6.276], [0.233, 7.231, 5.607], [1.554, 6.526, 12.71], [9.237, 6.753, 6.046], [3.692, 7.743, 9.713], [8.638, 3.799, 6.331], [2.546, 6.866, 9.03], [3.883, 5.871, 6.851], [1.753, 7.31, 6.133], [0.782, 5.894, 11.454], [6.96, 3.252, 13.956], [4.468, 2.382, 10.32], [9.83, 2.774, 5.83], [2.514, 5.866, 5.955], [5.71, 3.415, 8.304], [3.365, 0.072, 13.737], [3.19, 9.375, 14.823], [7.04, 8.724, 6.129], [7.747, 1.549, 18.687], [0.771, 4.309, 11.82], [8.46, 1.379, 8.311], [5.636, 3.388, 9.924], [8.459, 0.85, 11.75], [4.424, 7.41, 6.875], [8.613, 7.442, 11.423], [5.634, 8.903, 5.325], [4.759, 4.585, 12.352], [8.29, 2.415, 11.425], [9.16, 6.843, 7.668], [8.917, 5.226, 5.618], [3.492, 1.181, 9.908], [7.884, 7.388, 9.986], [3.354, 1.25, 6.807], [6.888, 8.104, 7.651], [9.694, 6.268, 11.472], [7.098, 3.296, 6.034], [4.581, 2.198, 6.295], [8.854, 0.055, 7.461], [1.585, 9.135, 15.136], [5.258, 8.604, 11.689], [1.863, 7.658, 7.752], [7.614, 6.999, 12.612], [5.002, 6.019, 13.294], [3.941, 8.878, 10.817], [8.114, 7.74, 5.383], [8.972, 1.561, 22.343], [6.636, 1.717, 16.831], [10.301, 8.58, 18.732], [6.162, 1.559, 22.394], [8.972, 5.063, 22.341], [7.767, 8.561, 18.747], [1.232, 3.31, 20.582], [3.728, 8.56, 22.344], [5.075, 8.493, 18.084], [2.668, 5.056, 18.648], [1.156, 8.448, 17.219], [10.267, 10.308, 21.97], [0.429, 1.496, 15.405], [4.02, 3.358, 18.197], [3.723, 1.566, 22.339], [5.452, 3.41, 16.684], [7.6, 1.561, 20.87], [3.69, 7.913, 14.284], [3.764, 6.809, 20.385], [2.596, 6.959, 16.778], [8.978, 8.562, 22.344], [6.248, 8.788, 14.478], [0.638, 4.522, 14.825], [3.72, 5.064, 22.345], [6.162, 5.059, 22.395], [3.757, 3.317, 20.384], [6.725, 5.016, 16.795], [5.017, 6.81, 21.97], [6.328, 8.519, 16.427], [2.351, 5.061, 20.868], [9.162, 3.147, 18.353], [9.013, 6.983, 18.276], [3.944, 6.779, 18.285], [6.483, 3.31, 20.581], [10.269, 6.81, 21.966], [0.321, 3.745, 17.511], [7.296, 10.267, 16.784], [5.02, 1.341, 18.0], [10.217, 1.364, 18.302], [9.009, 3.309, 20.387], [1.549, 5.111, 16.51], [1.316, 1.84, 17.149], [7.599, 5.061, 20.87], [3.768, 10.243, 18.177], [9.012, 10.309, 20.386], [0.913, 5.061, 22.392], [9.949, 9.535, 16.548], [8.965, 10.18, 18.21], [0.912, 1.559, 22.398], [6.169, 8.562, 22.396], [6.486, 10.309, 20.578], [5.012, 3.311, 21.968], [3.045, 5.296, 14.929], [8.109, 5.072, 18.6], [6.488, 6.812, 20.584], [5.02, 10.309, 21.968], [1.236, 10.311, 20.582], [3.762, 10.307, 20.387], [1.988, 10.404, 17.282], [9.012, 6.812, 20.384], [2.704, 3.289, 16.695], [2.355, 8.562, 20.87], [2.348, 1.561, 20.871], [2.679, 1.718, 18.792], [5.272, 5.228, 18.326], [1.238, 6.812, 20.576], [0.09, 6.553, 17.094], [10.263, 3.309, 21.97], [8.902, 9.984, 14.035], [7.604, 8.561, 20.871], [0.919, 8.559, 22.393], [2.592, 8.485, 18.785], [2.145, 0.08, 12.306], [5.614, 0.201, 13.958], [3.27, 4.125, 12.484], [5.202, 6.513, 15.977], [8.007, 3.254, 16.758], [1.12, 2.852, 10.821], [5.999, 7.724, 13.026], [8.498, 5.504, 13.439], [0.397, 0.224, 12.812], [6.753, 1.846, 14.746], [7.626, 6.939, 16.726], [-0.002, 10.283, 14.919], [1.837, 4.818, 13.417], [4.209, 9.738, 16.082], [7.258, 4.628, 14.762], [10.097, 3.003, 14.69]]}, "run_times": ["melt and quench of 2 cells with the learned potential PET-MAD, 64 runs (160 atoms): 3,092 to 6,317 s each on 4 vCPUs (AMD EPYC, Intel Xeon).", "r²SCAN relaxation, 128 runs (160 atoms): 94 to 675 s each on 16 vCPUs (AMD EPYC, Intel Xeon).", "HSE06 single point, 4 runs (160 atoms): 408 to 799 s each on 16 vCPUs (AMD EPYC, Intel Xeon)."]}